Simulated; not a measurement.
{"formula": "ScZr6N8", "space_group": "Fm-3m", "property": "electric field gradients and quadrupole couplings", "method": {"name": "r²SCAN", "program": "dft", "known_error": "In our tests on 74 crystals, 83 quadrupole couplings of various elements lay typically 10% from the measured ones, and within 25% four times in five, though small ones can be far off."}, "notes": ["The gradients are for atoms at rest. Vzz is the tensor's principal value of largest size. A coupling is the size of eQVzz/h, for the isotope's tabulated quadrupole moment Q (Stone, IAEA, INDC(NDS)-0833, 2021). A site's number counts its element's sites in the structure's order."], "caution": "Some of these results are doubtful; see the notes after them.", "structure": {"cell": {"a": 9.078}, "sites": [["Sc", "4a", 0, 0, 0], ["Zr", "24d", 0, 0.25, 0.25], ["N", "8c", 0.25, 0.25, 0.25], ["N", "24e", 0.2407, 0, 0]], "relaxed_in": "r²SCAN", "starting_structure": "a calculated one from the Alexandria database"}, "values": {"sites": {"Sc": {"Vzz_1e21_V_per_m2": 0.0}, "Zr": {"Vzz_1e21_V_per_m2": -2.47, "asymmetry": 0.57, "isotope": "91Zr", "quadrupole_coupling_size_MHz": 10.5, "highest_NQR_line_MHz": 2.99}, "N1": {"Vzz_1e21_V_per_m2": 0.0}, "N2": {"Vzz_1e21_V_per_m2": -0.9, "asymmetry": 0.0, "Vzz_axis": "along ⟨100⟩ (towards a neighbouring Sc)", "isotope": "14N", "quadrupole_coupling_size_MHz": 0.446, "highest_NQR_line_MHz": 0.334}}}, "ground_state": {"method": "r²SCAN", "program": "dft", "energy_above_hull_meV_per_atom": 28, "magnetic_order": "none"}, "notes_on_the_results": {"notes": ["By Löwdin's projections, N2's p orbital along the axis of Vzz holds 1.45 electrons, and the two across it 1.41 each on average. These counts move charge from anions to cations, so they compare only between sites with like neighbours, and to about 0.03 electron. In our tests an imbalance of under 0.2 electron followed the gradient poorly.", "At Zr, a coarser mesh of k-points may change the gradient by up to a quarter, or by 0.04 × 10²¹ V/m² where it is small."]}, "run_times": {"this_property": ["r²SCAN single point with electric field gradients, 2 runs (15 atoms): 9 s (8×8×8 k-mesh) and 12 s (1,024 k-points) on 4 vCPUs (AMD EPYC).", "r²SCAN single point (15 atoms, 8×8×8 k-mesh): 14 s on 4 vCPUs (Intel Xeon).", "Together these used 2.3 vCPU-minutes."]}}